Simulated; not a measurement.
{"formula": "ZnInAlF6", "space_group": "Imma", "property": "elastic stiffness", "method": {"name": "r²SCAN, from the stresses under small strains with the atoms relaxed, at 0 K", "program": "dft", "known_error": "In our tests of r²SCAN on semiconductors and insulators without moments, the bulk modulus was typically 6% from the measured one (167 crystals), and the shear modulus 4%, mostly too high (57)."}, "notes": ["The remaining notes are on the crystal's structure and ground state.", "The gap of a halide in r²SCAN is typically 25 to 35% too narrow, by our tests."], "caution": "Some of these results are doubtful; see the notes after them.", "structure": {"cell": {"a": 7.051, "b": 7.157, "c": 10.034}, "sites": [["Zn", "4a", 0, 0, 0], ["In", "4e", 0, 0.25, 0.6594], ["Al", "4c", 0.25, 0.25, 0.25], ["F", "4e", 0, 0.25, 0.2958], ["F", "4e", 0, 0.25, 0.9063], ["F", "16j", 0.2085, 0.0708, 0.1286]], "relaxed_in": "r²SCAN", "starting_structure": "a calculated one from the Alexandria database"}, "values": {"bulk_modulus_GPa": null, "shear_modulus_GPa": null, "young_modulus_GPa": null, "poisson_ratio": null, "elastically_stable": null, "elastic_constants_GPa": null, "density_g_per_cm3": 4.21}, "ground_state": {"method": "r²SCAN", "program": "dft", "energy_above_hull_meV_per_atom": 15, "magnetic_order": "none"}, "notes_on_the_results": {"notes": ["A strain of about 1% moves atoms by up to 0.29 Å, too far for the stresses to be taken as linear in it, so there are no reliable elastic constants. The crystal is very soft along that motion, or unstable. Atoms of the site In move furthest, one of them roughly along b, under the strain ε₁ = +1%, ε₄ = +1.5% (x along a and y in the plane of a and b).", "A linear fit to the stresses all the same gives, in GPa, C₁₁ = 132, C₁₂ = 29.4, C₁₃ = 32.4, C₂₂ = 85.1, C₂₃ = 34.9, C₃₃ = 81.0, C₄₄ = 27.4, C₅₅ = 41.0, C₆₆ = 29.4 (atoms relaxed under strains of about 1%, x along a and y in the plane of a and b). Hill's mean of those gives a bulk modulus of 53.8 GPa and a shear modulus of 32.1 GPa. These numbers may be far off, and don't count as results."]}, "run_times": {"this_property": ["r²SCAN relaxation in a fixed cell for the elastic constants, 6 runs (18 atoms, 4×4×4 k-mesh): from 15 s (4 steps) to 32 s (9 steps) on 16 vCPUs (AMD EPYC), summing to 2.1 min."]}}